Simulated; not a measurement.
{"formula": "AgVO3", "space_group": "Cm", "property": "point defect", "of": {"defect": "interstitial H"}, "method": {"name": "DD-RSH-CAM supercell at one k-point, with the atoms held where r²SCAN left them after a search in PBEsol, and corrected for its size", "program": "VASP 6.6.1, with our DFT code for the band gap and the permittivities, and pydefect 0.10.1 for the correction", "known_error": "This sort of defect wasn't checked systematically, but donors' levels deeper than 0.1 eV were 0.4 eV from measured ones on average, and anion vacancies' 0.2 eV."}, "notes": ["Charges from +1 to −1 were calculated, in a supercell of 80 atoms whose images lie 10.5 Å apart. There, at one mean-value k-point, away from Γ, VASP relaxed twelve defect structures with PBEsol, and then, with r²SCAN, the best at each charge that the defect held. A relaxation stops, often at its first step in the second functional, once it is predicted to gain under 4 meV more in the first or 8 meV in the second, and that gain is counted. One that runs out of steps may have up to 50 meV left. The size correction (after Kumagai and Oba) uses a static permittivity of 11 to 22 by axis.", "VASP then ran DD-RSH-CAM on three of the defect's structures and on the perfect cell, with the atoms held. Those are the states that were stable in r²SCAN or might become so, and the hybrid hasn't tested any other charge. The valence-band top is the perfect cell's highest level, moved by r²SCAN's step from its k-point to the true top, and the gap of 3.7 eV is DD-RSH-CAM's by our DFT code. DD-RSH-CAM's share of exact exchange falls from 100% at short range to 16% at long range, which is the inverse of the crystal's electronic permittivity, and is half way between at 0.3 Å. Where a band edge is made of d levels whose shell isn't full, DD-RSH-CAM's gap can be far too wide: by 1 to 3 eV in the monoxides from MnO to NiO (Liu et al., 2020, J. Phys.: Condens. Matter 32, 015502). In our tests it is 0.7 eV too wide in TiO₂, whose shell is empty, and in LiCoO₂, whose cobalt has no moment, it is 6.5 eV where HSE06 gives 4.2.", "Only its likeliest places were calculated, so a lower one may have been missed. Only the nearest neighbours are listed, so longer bonds may be left out.", "The remaining notes are on the crystal's structure and ground state.", "r²SCAN puts Cu's and Ag's filled d levels too high, so such a compound's gap is typically 0.8 to 1.5 eV too narrow, and can close."], "caution": "Some of these results are doubtful; see the notes after them.", "values": {"host_band_gap_eV": 3.75, "stable_charges": [1, 0], "transition_levels": [{"charges": "+1/0", "above_valence_band_eV": 1.14, "below_conduction_band_eV": 2.61}]}, "structure": {"cell": {"a": 18.106, "b": 3.553, "c": 8.012, "beta": 104.64}, "sites": [["Ag", "2a", 0, 0, 0], ["Ag", "2a", 0.0988, 0, 0.7311], ["Ag", "2a", 0.2973, 0, 0.9079], ["Ag", "2a", 0.5508, 0, 0.3697], ["V", "2a", 0.2294, 0, 0.4303], ["V", "2a", 0.4205, 0, 0.6383], ["V", "2a", 0.6772, 0, 0.0944], ["V", "2a", 0.8719, 0, 0.3021], ["O", "2a", 0.1428, 0, 0.4645], ["O", "2a", 0.2005, 0, 0.1529], ["O", "2a", 0.2894, 0, 0.6247], ["O", "2a", 0.3601, 0, 0.3651], ["O", "2a", 0.4279, 0, 0.8517], ["O", "2a", 0.5129, 0, 0.6302], ["O", "2a", 0.5852, 0, 0.104], ["O", "2a", 0.6712, 0, 0.8814], ["O", "2a", 0.7389, 0, 0.3607], ["O", "2a", 0.8126, 0, 0.1024], ["O", "2a", 0.8989, 0, 0.575], ["O", "2a", 0.9587, 0, 0.27]], "relaxed_in": "r²SCAN", "starting_structure": "a calculated one from the Materials Project"}, "ground_state": {"method": "r²SCAN", "program": "our DFT code", "energy_above_hull_meV_per_atom": 0, "magnetic_order": "none"}, "notes_on_the_results": {"notes": ["As the Fermi level rises through the gap, the defect's charge goes from +1 to 0. (+1/0) lies 1.14 eV above the valence-band top and 2.61 eV below the conduction-band bottom. No negative state was found to be stable in the gap.", "Counting from the valence-band top, the study from r²SCAN's energies, in HSE06's gap of 2.9 eV, has (+1/0) at 1.64 eV. That puts (+1/0) 1.21 eV below HSE06's conduction-band bottom.", "At a charge of +1, it has 1 O at 0.99 Å. At a charge of 0, with one unpaired electron and 83% of the atoms' spin on one V, it has 1 O at 0.99 Å.", "At a charge of 0, DD-RSH-CAM leaves a force of 1.3 eV/Å, net of any in the perfect cell, on an atom, so that state might gain up to some tenths of an eV by relaxing."]}, "run_times": {"this_property": ["Our DFT code, r²SCAN DFPT permittivity and Born charges with their ground state (20 atoms, 80 k-points, further k-points of its own for the field's response): 3.0 min on 4 vCPUs (Intel Xeon).", "Our DFT code, RPA@r²SCAN dielectric matrix at one q-point with its ground state (20 atoms, 3 k-points, 1,040 empty bands, 150 eV screening cutoff): 18 s on 16 vCPUs (AMD EPYC).", "Our DFT code, DD-RSH-CAM single point (20 atoms, 60 k-points): 2.0 min on 16 vCPUs (AMD EPYC).", "Our DFT code, DD-RSH-CAM's screened stand-in single point with band energies (20 atoms, 60 k-points, bands at 4 k-points): 5.4 min on 16 vCPUs (AMD EPYC).", "Our DFT code, r²SCAN single point (20 atoms, 60 k-points): 25 s on 4 vCPUs (AMD EPYC).", "Our DFT code, HSE06 single point with band energies (20 atoms, 60 k-points, bands at 4 k-points): 3.6 min on 16 vCPUs (AMD EPYC).", "Our DFT code, r²SCAN single point with band energies (20 atoms, 96 k-points, bands at 4 k-points): 27 s on 4 vCPUs (AMD EPYC).", "Our DFT code, r²SCAN DFPT Γ-point phonons, permittivity and Born charges with their ground state (20 atoms, 80 k-points, further k-points of its own for the field's response): 7 s on one H100 GPU.", "pydefect, finite-size charge corrections, 14 runs: 2 to 3 s each on 4 vCPUs, summing to 30 s.", "Its runs, timed or not, include those on the perfect crystal, and the semilocal search for the defect's structures."]}}